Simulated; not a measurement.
{"material": "amorphous ZrSiO₄", "defect": "O vacancy", "method": "These results are calculated by density functional theory, in the hybrid HSE06 unless a key names another functional. The film is modelled by 6 periodic cells, with no surface, which were chosen from 8 for a low energy, a wide gap and few dangling bonds. First the learned potential PET-MAD-S 1.6 quenched them from the melt at about 70 K/ps, with springs to keep hot anions from pairing. r²SCAN then aged each by keeping whichever of over 100 local disturbances lowered it, and r²SCAN+rVV10 relaxed it to zero stress. Plain r²SCAN then relaxed its atoms once more. Each site is a random O atom of a cell. The film only relaxes about the defect, and isn't melted or annealed with it. The search can move the defect by a bond or more, and to another place at each charge. Our plane-wave PAW DFT code relaxed each charge at fixed volume and spin, first in r²SCAN (500 eV) from distorted starts and from the neighbouring charges' structures, and then in HSE06 (450 eV) from the best of those, at Γ. Spin–orbit coupling and zero-point motion are left out. Charged cells have Kumagai and Oba's correction, and vertical levels that of Gake et al., both in our own code, with the film's dielectric constants from perturbation theory in r²SCAN, at Γ in one to three of its cells.", "known_error": "In our tests, mostly on vacancies, H and main-group guests in oxides and nitrides, a site's thermodynamic level in HSE06 moved by 0.05 eV in VASP at the same structures (root mean square), by 0.2 in a cell four times as large, and by 0.2 with 60% more starts, which moved a mean of six sites by 0.1. Most hardly moved, and a few by 1 eV or more. Those starts moved HSE06's vertical levels by 0.4 eV, and formation energies in both HSE06 and r²SCAN by 0.2, apart from two sites in Si₃N₄. Where we compared them, HSE06's gaps of such cells lay from about 1.5 eV under measured ones (SiO₂ and AlN) to about 1 over (Nb₂O₅), so whether a level near an edge is in a real film's gap isn't settled.", "check_against_measurements": "In HSE06, eleven vertical levels in amorphous oxides were 0.9 eV from measured absorption, photoemission and detrapping energies (root mean square), which misses our bar of 0.6, though an absorption also has the attraction that these leave out. The error in a change was 1.2 eV, against 2.1 for predicting none. HSE06's thermodynamic levels in two silicate glasses failed against redox potentials in melts: under 80% of pairs were in order, and changes were worse than predicting none. A melt compensates each charge and these cells don't, and the errors follow the defect's charge, by about 1 eV for each unit.", "definitions": "A level is the Fermi level at which two relaxed charges are equal in energy, whatever barrier lies between them. A vertical level keeps the atoms of its first charge, and has no attraction between electron and hole. Each method's edges are its own highest filled and lowest empty levels of the same cell with nothing added. They can be tail states, and they and the film's own traps can lie on the miscoordinated atoms that a fast quench leaves. U is the level at which a charge gains an electron less that at which it loses one. It is given only at sites where every carrier is on or beside the defect, so its mean needn't be the difference of the mean levels. A carrier counts as spread if under about half of it lies in a sphere of 15 atoms' volume. So small a cell can't hold a shallow, hydrogen-like state. A state with no unpaired electron is spin-restricted. Each method has its own state of each charge, which is the lowest that it found, except that one with a spread carrier has to be 0.7 eV lower to count, and one with a carrier trapped elsewhere 0.5 eV. Charges that weren't tried can be lower, as the film itself can trap further carriers. A bond is any contact within 0.45 Å of the covalent radii's sum that no third atom bridges at over 80°. Formation energies have the Fermi level at the method's own valence edge, and exchange atoms with O₂ molecules. They leave out what the glass itself gained, where undoing the defect shows a gain. That as first relaxed is of the vacancy where it was made, with no search. An atom's spin or share is that in its Voronoi cell.", "charges_tried": ["+2", "+1", "0", "−1", "−2"], "site": "2 of 6", "place_angstrom": [1.14, 10.84, 6.61], "bonds_of_the_O_that_was_there_in_r2scan": "Si at 1.60, Zr at 1.93 Å", "the_host_cells_atoms_by_number_of_bonds_in_r2scan": {"O": {"2": 32, "3": 39, "4": 1}, "Si": {"4": 18}, "Zr": {"5": 3, "6": 7, "7": 8}}, "structure_before_relaxing_made_from_the_r2scan_host": {"lattice_angstrom": [[11.028, 0.114, 0.381], [0.112, 11.26, 0.017], [0.367, 0.01, 11.612]], "positions_angstrom": {"O1": [5.9, 6.84, 2.68], "O2": [11.51, 11.15, 10.94], "O3": [-0.08, 6.08, 7.48], "O4": [7.45, 10.49, 5.19], "O5": [1.99, 9.55, 8.91], "O6": [4.42, 2.88, 4.65], "O7": [8.17, 1.47, 6.29], "O8": [6.18, 8.03, 11.2], "O9": [11.1, 9.07, 1.96], "O10": [3.85, 5.33, 5.72], "O11": [5.14, 4.31, 2.47], "O12": [6.89, -0.25, 10.3], "O13": [5.23, 5.64, 10.82], "O14": [6.33, 10.91, 7.71], "O15": [4.76, 4.67, 8.41], "O16": [9.39, 10.22, 3.48], "O17": [1.28, 6.15, 5.4], "O18": [2.7, 10.31, 11.41], "O19": [9.18, 3.65, 7.45], "O20": [5.06, 1.32, 9.52], "O21": [7.92, 8.37, 1.56], "O22": [2.5, 5.04, 3.43], "O23": [4.96, 10.0, 1.11], "O24": [2.21, 4.19, 0.99], "O25": [0.69, 2.37, -0.25], "O26": [0.73, 9.95, 4.07], "O27": [0.64, 6.53, 1.48], "O28": [8.57, 1.56, 2.5], "O29": [10.12, 5.06, 4.32], "O30": [0.73, 7.97, 10.87], "O31": [3.21, 3.15, 10.12], "O32": [4.71, 0.4, 5.49], "O33": [3.58, 7.67, 10.35], "O34": [8.69, 6.06, 6.06], "O35": [5.48, 9.4, 3.85], "O36": [2.67, 9.38, 2.21], "O37": [9.8, 10.63, 6.08], "O38": [6.49, 1.42, 3.72], "O39": [2.38, 7.22, 7.5], "O40": [5.49, 8.11, 7.44], "O41": [6.31, 1.74, 0.93], "O42": [1.35, 2.84, 3.07], "O43": [0.28, 8.41, 6.22], "O44": [6.96, 8.01, 5.37], "O45": [8.93, 7.3, 3.62], "O46": [3.3, 7.43, 4.28], "O47": [8.22, 8.9, 7.86], "O48": [6.65, 3.68, 10.05], "O49": [3.56, 2.24, 7.54], "O50": [9.72, -0.35, 8.96], "O51": [9.34, 9.4, 11.16], "O52": [7.37, 5.11, 3.98], "O53": [0.77, 3.35, 5.64], "O54": [2.47, 0.75, 9.19], "O55": [6.58, 3.38, 6.86], "O56": [9.16, 0.73, 11.39], "O57": [6.99, 6.0, 8.78], "O58": [2.14, 1.23, 4.93], "O59": [10.07, 3.92, 1.77], "O60": [9.07, 3.21, 11.47], "O61": [11.26, 11.65, 2.22], "O62": [9.76, 5.94, 11.79], "O63": [7.19, 10.71, 2.08], "O64": [4.05, 1.13, 2.92], "O65": [3.71, 9.79, 6.68], "O66": [3.67, 7.16, 1.07], "O67": [7.88, 1.68, 8.68], "O68": [7.44, 4.88, 1.45], "O69": [4.62, 10.0, 9.46], "O70": [3.1, 1.89, 0.81], "O71": [10.48, 1.61, 4.68], "Si72": [2.78, 5.98, 4.74], "Si73": [9.98, 10.76, 10.54], "Si74": [8.7, 5.94, 4.43], "Si75": [4.84, 7.13, 11.24], "Si76": [7.92, 2.66, 7.37], "Si77": [7.03, 1.06, 2.18], "Si78": [4.93, 1.39, 4.27], "Si79": [2.52, 2.94, 11.58], "Si80": [6.42, 5.31, 2.64], "Si81": [0.9, 2.18, 4.51], "Si82": [8.86, 4.54, 0.78], "Si83": [5.93, 5.01, 9.49], "Si84": [1.97, 10.68, 10.0], "Si85": [0.98, 7.07, 6.77], "Si86": [5.77, 11.04, 9.24], "Si87": [3.6, 1.94, 9.15], "Si88": [0.27, 9.91, 5.64], "Si89": [10.96, 10.26, 3.03], "Zr90": [4.66, 3.81, 6.65], "Zr91": [7.49, 2.06, 10.69], "Zr92": [2.79, 0.36, 6.58], "Zr93": [4.33, 8.17, 2.81], "Zr94": [1.81, 8.16, 0.52], "Zr95": [3.41, 11.06, 1.43], "Zr96": [10.44, 4.83, 6.52], "Zr97": [10.13, 1.74, 1.04], "Zr98": [8.72, 0.71, 4.54], "Zr99": [6.85, 9.54, 0.31], "Zr100": [3.47, 3.27, 2.59], "Zr101": [7.64, 8.94, 3.62], "Zr102": [0.59, 4.82, 2.38], "Zr103": [3.64, 8.48, 8.39], "Zr104": [9.83, 7.77, 0.8], "Zr105": [5.68, 9.64, 5.95], "Zr106": [8.45, 10.87, 7.6], "Zr107": [7.38, 7.28, 7.28]}}, "gap_in_hse06_ev": 5.5, "gap_in_r2scan_ev": 4.24, "levels": [{"charges": "+2/+1", "above_valence_edge_in_hse06_ev": 4.32, "below_conduction_edge_in_hse06_ev": 1.18, "above_valence_edge_in_r2scan_ev": 3.37}, {"charges": "+1/0", "above_valence_edge_in_hse06_ev": 3.19, "below_conduction_edge_in_hse06_ev": 2.31, "above_valence_edge_in_r2scan_ev": 2.38}, {"charges": "0/−1", "above_valence_edge_in_hse06_ev": 5.16, "below_conduction_edge_in_hse06_ev": 0.33, "above_valence_edge_in_r2scan_ev": 4.38}, {"charges": "−1/−2", "above_valence_edge_in_hse06_ev": 4.64, "below_conduction_edge_in_hse06_ev": 0.86, "above_valence_edge_in_r2scan_ev": 3.82, "notes_on_hse06": ["Here a carrier lies mainly on the film's atoms beyond the defect's first neighbours at charge −2, in a trap that the film has anyway or that the defect made, or the defect has moved."]}, {"charges": "+2/0", "above_valence_edge_in_hse06_ev": 3.75, "below_conduction_edge_in_hse06_ev": 1.74, "above_valence_edge_in_r2scan_ev": 2.88}, {"charges": "0/−2", "above_valence_edge_in_hse06_ev": 4.9, "below_conduction_edge_in_hse06_ev": 0.6, "above_valence_edge_in_r2scan_ev": 4.1, "notes_on_hse06": ["Here a carrier lies mainly on the film's atoms beyond the defect's first neighbours at charge −2, in a trap that the film has anyway or that the defect made, or the defect has moved."]}], "vertical_levels": [{"from_charge": "+2", "to_charge": "+1", "above_valence_edge_in_hse06_ev": 5.19, "below_conduction_edge_in_hse06_ev": 0.31}, {"from_charge": "+1", "to_charge": "+2", "above_valence_edge_in_hse06_ev": 0.99, "below_conduction_edge_in_hse06_ev": 4.51}, {"from_charge": "+1", "to_charge": "0", "above_valence_edge_in_hse06_ev": 4.87, "below_conduction_edge_in_hse06_ev": 0.63}, {"from_charge": "0", "to_charge": "+1", "above_valence_edge_in_hse06_ev": 1.28, "below_conduction_edge_in_hse06_ev": 4.22}, {"from_charge": "−1", "to_charge": "0", "above_valence_edge_in_hse06_ev": 4.14, "below_conduction_edge_in_hse06_ev": 1.35}], "u_by_charge_in_hse06_ev": {"+1": -1.13, "0": 1.98}, "neutral_formation_energy_as_first_relaxed_in_hse06_ev": 4.89, "neutral_formation_energy_as_first_relaxed_in_r2scan_ev": 5.06, "states_in_hse06": [{"charge": "+2", "unpaired_electrons": 0, "lowest_of_the_charges_tried_at_fermi_levels": "below 3.75 eV", "formation_energy_in_hse06_ev": -2.62, "formation_energy_in_r2scan_ev": -0.7, "correction_included_in_hse06_ev": 0.44, "O_atoms_that_moved_over_1.2_angstrom_and_may_have_moved_the_defect": 1, "unpaired_electrons_tried_in_either_method": [0], "starts": {"HSE06": 1, "r²SCAN": 12}, "largest_force_ev_per_angstrom": 0.014, "relaxed_positions_of_atoms_that_moved_over_0.15_angstrom": {"O2": [11.49, 11.21, 10.78], "O3": [-0.19, 6.4, 7.29], "O4": [7.57, 10.33, 5.29], "O5": [2.06, 10.07, 8.57], "O6": [4.46, 2.67, 4.71], "O7": [8.3, 1.35, 6.44], "O9": [11.06, 9.15, 1.79], "O11": [5.06, 4.28, 2.64], "O12": [6.72, -0.3, 10.36], "O13": [4.81, 5.84, 10.37], "O14": [6.57, 10.93, 7.71], "O15": [4.69, 3.88, 8.6], "O18": [2.74, 10.48, 11.29], "O20": [5.2, 1.51, 9.55], "O22": [2.32, 4.84, 3.57], "O23": [5.0, 9.82, 1.11], "O24": [2.02, 4.0, 1.26], "O26": [0.82, 10.07, 3.79], "O30": [0.83, 8.04, 10.72], "O31": [3.21, 3.24, 10.36], "O32": [4.68, 0.28, 5.65], "O33": [3.67, 8.14, 10.36], "O37": [10.04, 10.67, 6.01], "O38": [6.51, 1.21, 3.84], "O39": [2.33, 7.26, 7.68], "O42": [1.89, 2.17, 3.75], "O43": [0.83, 8.8, 6.16], "O46": [3.36, 7.25, 4.1], "O47": [8.34, 8.63, 7.82], "O48": [6.52, 3.91, 10.5], "O49": [3.67, 2.13, 7.44], "O50": [9.58, -0.23, 8.9], "O53": [0.78, 3.17, 5.92], "O54": [2.56, 1.09, 9.22], "O55": [6.68, 3.33, 6.66], "O57": [6.58, 5.65, 8.4], "O58": [1.31, 0.36, 5.8], "O61": [11.08, 11.73, 2.1], "O64": [4.12, 0.88, 2.99], "O65": [3.62, 9.6, 6.52], "O67": [7.78, 2.05, 8.83], "O69": [4.46, 10.48, 8.86], "O70": [3.06, 1.84, 0.97], "Si75": [4.83, 7.25, 11.12], "Si78": [4.95, 1.16, 4.35], "Si79": [2.46, 2.85, 11.71], "Si81": [0.84, 1.9, 4.93], "Si83": [5.72, 4.85, 9.49], "Si84": [2.0, 11.0, 9.93], "Si85": [1.05, 7.27, 6.73], "Si86": [5.84, 11.25, 9.13], "Si87": [3.84, 2.39, 9.12], "Si88": [0.55, 10.18, 5.37], "Si89": [10.88, 10.33, 2.86], "Zr90": [4.79, 3.65, 6.49], "Zr91": [7.37, 2.18, 10.76], "Zr92": [2.99, 0.12, 7.21], "Zr94": [1.84, 8.29, 0.43], "Zr97": [9.99, 1.88, 1.04], "Zr100": [3.4, 3.11, 2.77], "Zr102": [0.55, 5.0, 2.33], "Zr104": [9.86, 7.86, 0.58], "Zr106": [8.57, 10.53, 7.42], "Zr107": [7.32, 7.12, 7.22]}}, {"charge": "+1", "unpaired_electrons": 1, "carriers": "on or beside the defect", "formation_energy_in_hse06_ev": 1.7, "formation_energy_in_r2scan_ev": 2.68, "correction_included_in_hse06_ev": 0.07, "atoms_with_most_spin": [{"atom": "Si88", "spin": 0.51, "from_where_the_vacancy_was_made_angstrom": 1.6, "bonds": "O at 1.61, O at 1.62, O at 1.62 Å"}, {"atom": "O58", "spin": 0.11, "from_where_the_vacancy_was_made_angstrom": 2.0, "bonds": "Si at 1.63, Zr at 1.97 Å"}, {"atom": "Zr92", "spin": 0.11, "from_where_the_vacancy_was_made_angstrom": 1.9, "bonds": "O at 1.97, O at 2.01, O at 2.21, O at 2.27, O at 2.27, O at 2.30 Å"}], "unpaired_electrons_tried_in_either_method": [1], "starts": {"HSE06": 1, "r²SCAN": 18}, "largest_force_ev_per_angstrom": 0.011, "relaxed_positions_of_atoms_that_moved_over_0.15_angstrom": {"O2": [11.51, 11.18, 10.68], "O4": [7.58, 10.35, 5.3], "O5": [2.08, 10.07, 8.49], "O6": [4.35, 2.75, 4.61], "O7": [8.25, 1.31, 6.42], "O9": [11.0, 9.01, 1.86], "O10": [4.01, 5.33, 5.7], "O12": [6.79, -0.15, 10.38], "O13": [4.86, 5.83, 10.37], "O14": [6.5, 10.89, 7.73], "O15": [4.72, 3.88, 8.54], "O17": [1.45, 6.16, 5.5], "O18": [2.77, 10.67, 11.2], "O19": [9.23, 3.62, 7.31], "O20": [5.12, 1.48, 9.44], "O25": [0.68, 2.27, -0.13], "O26": [0.79, 9.86, 3.87], "O33": [3.54, 8.01, 10.41], "O36": [2.64, 9.35, 2.0], "O37": [10.11, 10.71, 6.07], "O38": [6.4, 1.24, 3.78], "O39": [2.36, 7.26, 7.72], "O42": [1.51, 2.71, 3.24], "O43": [0.46, 8.45, 6.21], "O47": [8.31, 8.63, 7.81], "O48": [6.52, 3.87, 10.49], "O49": [3.62, 2.21, 7.3], "O50": [9.49, -0.2, 8.9], "O51": [9.31, 9.48, 11.03], "O54": [2.52, 1.09, 9.0], "O55": [6.67, 3.32, 6.59], "O57": [6.62, 5.64, 8.4], "O58": [1.75, 1.01, 5.39], "O61": [11.12, 11.62, 2.16], "O64": [3.93, 0.97, 2.96], "O65": [3.65, 9.66, 6.54], "O67": [7.74, 2.08, 8.81], "O69": [4.56, 10.25, 9.21], "O71": [10.42, 1.76, 4.66], "Si73": [9.94, 10.88, 10.46], "Si75": [4.8, 7.24, 11.12], "Si78": [4.83, 1.21, 4.28], "Si83": [5.75, 4.82, 9.47], "Si84": [2.02, 11.02, 9.82], "Si86": [5.81, 11.22, 9.18], "Si87": [3.8, 2.38, 8.97], "Si88": [0.52, 9.88, 5.48], "Zr90": [4.78, 3.69, 6.43], "Zr92": [2.77, 0.22, 6.89], "Zr97": [10.04, 1.84, 1.11], "Zr104": [9.77, 7.87, 0.56], "Zr106": [8.53, 10.53, 7.4], "Zr107": [7.26, 7.14, 7.2]}}, {"charge": "0", "unpaired_electrons": 0, "carriers": "on or beside the defect", "lowest_of_the_charges_tried_at_fermi_levels": "above 3.75 eV and below 4.90 eV", "formation_energy_in_hse06_ev": 4.89, "formation_energy_in_r2scan_ev": 5.06, "shortest_new_or_shortened_unbridged_contacts_between_the_films_cations": ["Si88–Zr92 at 2.75 Å"], "unpaired_electrons_tried_in_either_method": [0, 2], "starts": {"HSE06": 2, "r²SCAN": 30}, "largest_force_ev_per_angstrom": 0.011, "relaxed_positions_of_atoms_that_moved_over_0.15_angstrom": {"O5": [2.07, 9.82, 8.58], "O32": [4.59, 0.31, 5.56], "O37": [10.06, 10.79, 6.14], "O38": [6.34, 1.31, 3.74], "O42": [1.46, 2.8, 3.23], "O58": [1.91, 1.15, 5.31], "O64": [3.89, 1.02, 2.99], "O65": [3.68, 9.58, 6.54], "O69": [4.58, 10.07, 9.31], "O71": [10.45, 1.77, 4.68], "Si78": [4.8, 1.28, 4.32], "Si81": [0.9, 2.22, 4.66], "Si88": [0.55, 9.99, 5.65], "Zr92": [2.59, 0.0, 6.78]}}, {"charge": "−1", "unpaired_electrons": 1, "carriers": "on or beside the defect", "formation_energy_in_hse06_ev": 10.05, "formation_energy_in_r2scan_ev": 9.43, "correction_included_in_hse06_ev": 0.19, "shortest_new_or_shortened_unbridged_contacts_between_the_films_cations": ["Si88–Zr92 at 2.66 Å"], "atoms_with_most_spin": [{"atom": "Zr92", "spin": 0.72, "from_where_the_vacancy_was_made_angstrom": 1.6, "bonds": "O at 2.00, O at 2.01, O at 2.40, O at 2.41, Si at 2.66, O at 2.77 Å"}], "other_minima": [{"uncorrected_energy_over_this_in_hse06_ev": -0.38, "unpaired_electrons": 1, "carriers": "some trapped elsewhere in the film"}], "unpaired_electrons_tried_in_either_method": [1], "starts": {"HSE06": 2, "r²SCAN": 21}, "largest_force_ev_per_angstrom": 0.048, "relaxed_positions_of_atoms_that_moved_over_0.15_angstrom": {"O3": [-0.21, 6.19, 7.51], "O5": [2.17, 9.97, 8.62], "O8": [6.15, 8.1, 11.34], "O10": [3.75, 5.2, 5.82], "O18": [2.68, 10.13, 11.4], "O23": [5.02, 10.41, 0.82], "O26": [0.75, 9.92, 3.92], "O31": [3.37, 3.24, 10.26], "O32": [4.66, 0.25, 5.48], "O36": [2.83, 9.29, 2.15], "O37": [10.01, 10.78, 6.06], "O39": [2.24, 7.33, 7.67], "O46": [3.32, 7.35, 4.41], "O49": [3.53, 2.27, 7.71], "O53": [0.72, 3.48, 5.69], "O54": [2.58, 0.93, 9.78], "O58": [1.88, 1.24, 5.24], "O64": [3.93, 1.07, 2.99], "O65": [3.77, 9.5, 6.57], "O71": [10.4, 1.8, 4.65], "Si81": [0.83, 2.26, 4.63], "Si87": [3.69, 1.98, 9.28], "Si88": [0.54, 9.98, 5.59], "Zr92": [2.56, -0.07, 6.6], "Zr93": [4.3, 8.01, 2.9]}}, {"charge": "−2", "unpaired_electrons": 0, "carriers": "some trapped elsewhere in the film", "lowest_of_the_charges_tried_at_fermi_levels": "above 4.90 eV", "formation_energy_in_hse06_ev": 14.69, "formation_energy_in_r2scan_ev": 13.25, "correction_included_in_hse06_ev": 0.68, "shortest_new_or_shortened_unbridged_contacts_between_the_films_cations": ["Si88–Zr92 at 2.81 Å"], "trapped_pairs": [{"what": "a pair of electrons", "mainly_on": [{"atom": "Zr101", "share": 0.22, "from_where_the_vacancy_was_made_angstrom": 6.3, "bonds": "O at 2.07, O at 2.11, O at 2.22, O at 2.31, O at 2.34, O at 2.36, O at 2.38, O at 2.59 Å"}, {"atom": "Zr99", "share": 0.2, "from_where_the_vacancy_was_made_angstrom": 7.2, "bonds": "O at 2.04, O at 2.04, O at 2.08, O at 2.10, O at 2.35, O at 2.40 Å"}, {"atom": "Zr93", "share": 0.2, "from_where_the_vacancy_was_made_angstrom": 5.9, "bonds": "O at 2.02, O at 2.05, O at 2.14, O at 2.17, O at 2.24, O at 2.29 Å"}]}], "other_minima": [{"uncorrected_energy_over_this_in_hse06_ev": 0.23, "unpaired_electrons": 0}, {"uncorrected_energy_over_this_in_hse06_ev": 0.73, "unpaired_electrons": 0}], "unpaired_electrons_tried_in_either_method": [0], "starts": {"HSE06": 4, "r²SCAN": 19}, "largest_force_ev_per_angstrom": 0.036, "relaxed_positions_of_atoms_that_moved_over_0.15_angstrom": {"O1": [6.07, 6.9, 2.78], "O2": [11.47, 11.19, 10.64], "O4": [7.55, 10.36, 5.42], "O5": [2.09, 10.0, 8.55], "O7": [8.28, 1.3, 6.48], "O9": [11.0, 8.94, 1.92], "O10": [4.08, 5.36, 5.66], "O12": [6.73, 0.0, 10.48], "O13": [4.83, 5.77, 10.35], "O14": [6.5, 10.86, 7.81], "O15": [4.7, 3.86, 8.53], "O17": [1.56, 6.23, 5.41], "O18": [2.77, 10.89, 11.15], "O20": [4.97, 1.43, 9.31], "O21": [8.11, 8.33, 1.47], "O25": [0.68, 2.25, -0.06], "O26": [0.77, 9.86, 3.93], "O28": [8.53, 1.56, 2.68], "O31": [3.0, 3.19, 10.11], "O32": [4.59, 0.36, 5.6], "O33": [3.51, 7.95, 10.46], "O35": [5.4, 9.51, 3.94], "O36": [2.61, 9.35, 1.92], "O37": [10.1, 10.66, 6.11], "O38": [6.38, 1.22, 3.81], "O39": [2.41, 7.24, 7.7], "O41": [6.32, 1.81, 1.11], "O43": [0.46, 8.43, 6.22], "O44": [6.77, 7.9, 5.41], "O46": [3.53, 7.4, 4.02], "O47": [8.31, 8.54, 7.85], "O48": [6.44, 3.79, 10.54], "O49": [3.47, 2.34, 7.22], "O50": [9.39, -0.17, 8.95], "O54": [2.41, 1.09, 8.86], "O55": [6.67, 3.3, 6.6], "O57": [6.65, 5.58, 8.45], "O58": [1.96, 1.14, 5.16], "O61": [11.11, 11.54, 2.16], "O64": [3.91, 1.03, 2.94], "O65": [3.68, 9.66, 6.61], "O66": [3.73, 7.02, 1.02], "O67": [7.71, 2.15, 8.85], "O70": [3.22, 2.0, 0.81], "Si72": [3.01, 6.05, 4.64], "Si78": [4.8, 1.22, 4.28], "Si83": [5.73, 4.76, 9.48], "Si84": [1.98, 11.05, 9.77], "Si85": [1.14, 7.08, 6.76], "Si86": [5.78, 11.2, 9.25], "Si87": [3.69, 2.36, 8.88], "Si88": [0.63, 9.96, 5.6], "Si89": [10.86, 10.14, 2.99], "Zr90": [4.77, 3.69, 6.41], "Zr92": [2.63, 0.14, 6.76], "Zr93": [4.54, 8.37, 2.52], "Zr94": [1.79, 7.96, 0.64], "Zr95": [3.33, 11.12, 1.28], "Zr97": [10.04, 1.78, 1.18], "Zr98": [8.81, 0.58, 4.65], "Zr101": [7.42, 8.78, 3.38], "Zr104": [9.82, 7.82, 0.54], "Zr106": [8.51, 10.44, 7.4], "Zr107": [7.21, 7.11, 7.2]}}]}